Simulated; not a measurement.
{"material": "amorphous Dy₀.₉Si₀.₁O₁.₅₅ on GaN", "family": "amorphous insulators on GaN and silicon carbide", "design": {"channel": "GaN", "host": "Dy", "guest": "Si", "share": 0.1, "nitrogen": 0}, "what": "one periodic stack of amorphous Dy₀.₉Si₀.₁O₁.₅₅ and GaN(0001), with two interfaces", "formula": "Dy36Ga120H18N120O71Si4", "method": "Quenched from the melt with the learned potential PET-MAD, and partly relaxed in r²SCAN (our DFT code) with the channel's inner planes held. The barriers use this stack's line-up, HSE06 edges for the channel, and dielectric-dependent PBE0 edges for the vibrating glass. The channel is two mirrored halves, whose backs are capped with hydrogen and face each other across a gap.", "check_against_measurements": {"summary": "Barriers for holes were compared with 18 photoemission values from three groups, mostly of simple oxides on GaN. A change of insulator within one group's values was 0.63 eV off, against 1.03 eV for predicting no change, but among the metal oxides alone it was hardly better than predicting no change. Barriers for electrons failed the same check (1.6 eV off, no better than no change), and oxynitrides, the interface's own dipole and the other properties are unchecked.", "properties": {"barrier for holes": {"bar": "missed, with an error in a change of 0.63 eV, where 0.5 was allowed and predicting no change gives 1.03", "least_change_taken_as_resolved": "0.65 eV"}}, "failed": {"barrier for electrons": "an error in a change of 1.63 eV, against a bar of 0.50 and 1.60 for predicting no change"}}, "known_limit": "Against 12 measured cases on GaN and SiC, ten of this method's conduction edges were within about 0.8 eV, as often high as low. MgO's was about 3 eV too low, and that of an oxide of Al and Ti 1.5 eV too high. So a change in the barrier for electrons between insulators was no better than predicting none. Where our DFT code holds a lanthanide's 4f shell in the core, it uses pslibrary's PAW files with an added f projector. That projector was set by agreement with VASP, so a repeat in VASP isn't wholly independent.", "caveats": ["The learned potential treated Dy as Y. DFT has Dy with its 4f shell in the core, so the edges leave out any 4f levels.", "By our own rule, a cell is partly crystallised if its cations' strongest Bragg peak is over half a perfect crystal's. Glassy ones have 0.15 to 0.4 of it, and some lie between.", "The hybrid's gaps of these glasses can miss those of real films by about 2 eV either way. Silica's is 9.9 eV against a measured 8.9 (Afanas'ev and Stesmans, 2000), and MgO's barriers on GaN are 2.3 eV for holes and 0.1 for electrons, against a measured 1.2 and 2.8 (Supardan and colleagues, 2019)."], "quench_ps": 13.8, "partly_crystallised": false, "strongest_bragg_peak_of_the_cations": 0.429, "barriers_ev": {"electrons": 1.39, "holes": 1.081}, "r2scan_gap_at_one_k_point_ev": 2.152, "largest_force_left_ev_angstrom": 0.127, "structure_from_learned_potential": {"lattice_angstrom": [[9.567, 5.524, 0.0], [-9.567, 5.524, 0.0], [0.0, 0.0, 46.007]], "sites_fractional": [["Ga", 0.9994, 0.5024, 0.609], ["Ga", 0.1676, 0.8361, 0.6101], ["Ga", 0.9989, 0.998, 0.6129], ["Ga", 0.1666, 0.3354, 0.6119], ["Ga", 0.3325, 0.6671, 0.6099], ["Ga", 0.3344, 0.1668, 0.6114], ["Ga", 0.4999, 0.4959, 0.6106], ["Ga", 0.6699, 0.8341, 0.61], ["Ga", 0.5013, 0.0013, 0.6089], ["Ga", 0.6685, 0.337, 0.6057], ["Ga", 0.834, 0.6709, 0.6059], ["Ga", 0.8339, 0.169, 0.6111], ["N", 0.1661, 0.6677, 0.5962], ["N", 0.3339, 0.0013, 0.5958], ["N", 0.166, 0.167, 0.5979], ["N", 0.3322, 0.4993, 0.5966], ["N", 0.5017, 0.8339, 0.5961], ["N", 0.4983, 0.3309, 0.5951], ["N", 0.6646, 0.666, 0.5952], ["N", 0.836, 0.0028, 0.5969], ["N", 0.6689, 0.1685, 0.5955], ["N", 0.8357, 0.503, 0.5939], ["N", 0.0026, 0.8377, 0.5954], ["N", 0.0004, 0.3357, 0.5967], ["Ga", 0.1668, 0.667, 0.5536], ["Ga", 0.3334, 0.0006, 0.5536], ["Ga", 0.1664, 0.1665, 0.5548], ["Ga", 0.3328, 0.4994, 0.5541], ["Ga", 0.5003, 0.8332, 0.5536], ["Ga", 0.4986, 0.3328, 0.5531], ["Ga", 0.6654, 0.6664, 0.5531], ["Ga", 0.8343, 0.0004, 0.5542], ["Ga", 0.6673, 0.1662, 0.5531], ["Ga", 0.8343, 0.5005, 0.5521], ["Ga", 0.0013, 0.8353, 0.5533], ["Ga", 0.0004, 0.3333, 0.554], ["N", 0.0, 0.5, 0.5395], ["N", 0.1667, 0.8333, 0.5395], ["N", 0.0, 0.0, 0.5395], ["N", 0.1667, 0.3333, 0.5395], ["N", 0.3333, 0.6667, 0.5395], ["N", 0.3333, 0.1667, 0.5395], ["N", 0.5, 0.5, 0.5395], ["N", 0.6667, 0.8333, 0.5395], ["N", 0.5, 0.0, 0.5395], ["N", 0.6667, 0.3333, 0.5395], ["N", 0.8333, 0.6667, 0.5395], ["N", 0.8333, 0.1667, 0.5395], ["Ga", 0.0, 0.5, 0.497], ["Ga", 0.1667, 0.8333, 0.497], ["Ga", 0.0, 0.0, 0.497], ["Ga", 0.1667, 0.3333, 0.497], ["Ga", 0.3333, 0.6667, 0.497], ["Ga", 0.3333, 0.1667, 0.497], ["Ga", 0.5, 0.5, 0.497], ["Ga", 0.6667, 0.8333, 0.497], ["Ga", 0.5, 0.0, 0.497], ["Ga", 0.6667, 0.3333, 0.497], ["Ga", 0.8333, 0.6667, 0.497], ["Ga", 0.8333, 0.1667, 0.497], ["N", 0.1667, 0.6667, 0.483], ["N", 0.3333, 1.0, 0.483], ["N", 0.1667, 0.1667, 0.483], ["N", 0.3333, 0.5, 0.483], ["N", 0.5, 0.8333, 0.483], ["N", 0.5, 0.3333, 0.483], ["N", 0.6667, 0.6667, 0.483], ["N", 0.8333, 1.0, 0.483], ["N", 0.6667, 0.1667, 0.483], ["N", 0.8333, 0.5, 0.483], ["N", 0.0, 0.8333, 0.483], ["N", 1.0, 0.3333, 0.483], ["Ga", 0.1667, 0.6667, 0.4405], ["Ga", 0.3333, 1.0, 0.4405], ["Ga", 0.1667, 0.1667, 0.4405], ["Ga", 0.3333, 0.5, 0.4405], ["Ga", 0.5, 0.8333, 0.4405], ["Ga", 0.5, 0.3333, 0.4405], ["Ga", 0.6667, 0.6667, 0.4405], ["Ga", 0.8333, 1.0, 0.4405], ["Ga", 0.6667, 0.1667, 0.4405], ["Ga", 0.8333, 0.5, 0.4405], ["Ga", 0.0, 0.8333, 0.4405], ["Ga", 1.0, 0.3333, 0.4405], ["N", 0.0, 0.5, 0.4266], ["N", 0.1667, 0.8333, 0.4266], ["N", 0.0, 0.0, 0.4266], ["N", 0.1667, 0.3333, 0.4266], ["N", 0.3333, 0.6667, 0.4266], ["N", 0.3333, 0.1667, 0.4266], ["N", 0.5, 0.5, 0.4266], ["N", 0.6667, 0.8333, 0.4266], ["N", 0.5, 0.0, 0.4266], ["N", 0.6667, 0.3333, 0.4266], ["N", 0.8333, 0.6667, 0.4266], ["N", 0.8333, 0.1667, 0.4266], ["Ga", 0.0, 0.5, 0.384], ["Ga", 0.1667, 0.8333, 0.384], ["Ga", 0.0, 0.0, 0.384], ["Ga", 0.1667, 0.3333, 0.384], ["Ga", 0.3333, 0.6667, 0.384], ["Ga", 0.3333, 0.1667, 0.384], ["Ga", 0.5, 0.5, 0.384], ["Ga", 0.6667, 0.8333, 0.384], ["Ga", 0.5, 0.0, 0.384], ["Ga", 0.6667, 0.3333, 0.384], ["Ga", 0.8333, 0.6667, 0.384], ["Ga", 0.8333, 0.1667, 0.384], ["N", 0.1667, 0.6667, 0.3701], ["N", 0.3333, 1.0, 0.3701], ["N", 0.1667, 0.1667, 0.3701], ["N", 0.3333, 0.5, 0.3701], ["N", 0.5, 0.8333, 0.3701], ["N", 0.5, 0.3333, 0.3701], ["N", 0.6667, 0.6667, 0.3701], ["N", 0.8333, 1.0, 0.3701], ["N", 0.6667, 0.1667, 0.3701], ["N", 0.8333, 0.5, 0.3701], ["N", 0.0, 0.8333, 0.3701], ["N", 1.0, 0.3333, 0.3701], ["H", 0.3333, 1.0, 0.348], ["H", 0.1667, 0.1667, 0.348], ["H", 0.3333, 0.5, 0.348], ["H", 0.5, 0.8333, 0.348], ["H", 0.6667, 0.6667, 0.348], ["H", 0.6667, 0.1667, 0.348], ["H", 0.8333, 0.5, 0.348], ["H", 0.0, 0.8333, 0.348], ["H", 1.0, 0.3333, 0.348], ["Ga", 0.0025, 0.4997, 0.0083], ["Ga", 0.1694, 0.8327, 0.9999], ["Ga", 0.0013, 0.0006, 0.0067], ["Ga", 0.1697, 0.3367, 0.9977], ["Ga", 0.3375, 0.6678, 0.0001], ["Ga", 0.3414, 0.165, 0.9938], ["Ga", 0.4977, 0.4961, 0.0001], ["Ga", 0.6664, 0.8232, 0.999], ["Ga", 0.5082, 0.0004, 0.0002], ["Ga", 0.6692, 0.3385, 0.9997], ["Ga", 0.8363, 0.6667, 0.9991], ["Ga", 0.8344, 0.1664, 0.0], ["N", 0.1694, 0.667, 0.015], ["N", 0.3378, 0.0005, 0.0125], ["N", 0.1727, 0.168, 0.011], ["N", 0.3322, 0.499, 0.0143], ["N", 0.5053, 0.8329, 0.0143], ["N", 0.497, 0.3282, 0.0133], ["N", 0.6686, 0.6606, 0.0143], ["N", 0.8325, 0.9974, 0.0142], ["N", 0.6708, 0.171, 0.0139], ["N", 0.8368, 0.5021, 0.015], ["N", 0.0026, 0.8338, 0.0142], ["N", 0.0021, 0.3315, 0.0143], ["Ga", 0.1692, 0.6685, 0.0575], ["Ga", 0.3348, 0.0016, 0.0553], ["Ga", 0.1706, 0.1692, 0.0558], ["Ga", 0.3336, 0.5002, 0.0562], ["Ga", 0.5009, 0.8335, 0.0563], ["Ga", 0.4988, 0.3321, 0.0556], ["Ga", 0.6664, 0.6657, 0.0562], ["Ga", 0.8312, 0.999, 0.057], ["Ga", 0.6668, 0.1674, 0.0562], ["Ga", 0.8316, 0.5, 0.0574], ["Ga", 0.0, 0.8316, 0.0571], ["Ga", 0.0005, 0.3312, 0.0572], ["N", 0.0, 0.5, 0.0704], ["N", 0.1667, 0.8333, 0.0704], ["N", 0.0, 0.0, 0.0704], ["N", 0.1667, 0.3333, 0.0704], ["N", 0.3333, 0.6667, 0.0704], ["N", 0.3333, 0.1667, 0.0704], ["N", 0.5, 0.5, 0.0704], ["N", 0.6667, 0.8333, 0.0704], ["N", 0.5, 0.0, 0.0704], ["N", 0.6667, 0.3333, 0.0704], ["N", 0.8333, 0.6667, 0.0704], ["N", 0.8333, 0.1667, 0.0704], ["Ga", 0.0, 0.5, 0.1129], ["Ga", 0.1667, 0.8333, 0.1129], ["Ga", 0.0, 0.0, 0.1129], ["Ga", 0.1667, 0.3333, 0.1129], ["Ga", 0.3333, 0.6667, 0.1129], ["Ga", 0.3333, 0.1667, 0.1129], ["Ga", 0.5, 0.5, 0.1129], ["Ga", 0.6667, 0.8333, 0.1129], ["Ga", 0.5, 0.0, 0.1129], ["Ga", 0.6667, 0.3333, 0.1129], ["Ga", 0.8333, 0.6667, 0.1129], ["Ga", 0.8333, 0.1667, 0.1129], ["N", 0.1667, 0.6667, 0.1268], ["N", 0.3333, 1.0, 0.1268], ["N", 0.1667, 0.1667, 0.1268], ["N", 0.3333, 0.5, 0.1268], ["N", 0.5, 0.8333, 0.1268], ["N", 0.5, 0.3333, 0.1268], ["N", 0.6667, 0.6667, 0.1268], ["N", 0.8333, 1.0, 0.1268], ["N", 0.6667, 0.1667, 0.1268], ["N", 0.8333, 0.5, 0.1268], ["N", 0.0, 0.8333, 0.1268], ["N", 1.0, 0.3333, 0.1268], ["Ga", 0.1667, 0.6667, 0.1694], ["Ga", 0.3333, 1.0, 0.1694], ["Ga", 0.1667, 0.1667, 0.1694], ["Ga", 0.3333, 0.5, 0.1694], ["Ga", 0.5, 0.8333, 0.1694], ["Ga", 0.5, 0.3333, 0.1694], ["Ga", 0.6667, 0.6667, 0.1694], ["Ga", 0.8333, 1.0, 0.1694], ["Ga", 0.6667, 0.1667, 0.1694], ["Ga", 0.8333, 0.5, 0.1694], ["Ga", 0.0, 0.8333, 0.1694], ["Ga", 1.0, 0.3333, 0.1694], ["N", 0.0, 0.5, 0.1833], ["N", 0.1667, 0.8333, 0.1833], ["N", 0.0, 0.0, 0.1833], ["N", 0.1667, 0.3333, 0.1833], ["N", 0.3333, 0.6667, 0.1833], ["N", 0.3333, 0.1667, 0.1833], ["N", 0.5, 0.5, 0.1833], ["N", 0.6667, 0.8333, 0.1833], ["N", 0.5, 0.0, 0.1833], ["N", 0.6667, 0.3333, 0.1833], ["N", 0.8333, 0.6667, 0.1833], ["N", 0.8333, 0.1667, 0.1833], ["Ga", 0.0, 0.5, 0.2258], ["Ga", 0.1667, 0.8333, 0.2258], ["Ga", 0.0, 0.0, 0.2258], ["Ga", 0.1667, 0.3333, 0.2258], ["Ga", 0.3333, 0.6667, 0.2258], ["Ga", 0.3333, 0.1667, 0.2258], ["Ga", 0.5, 0.5, 0.2258], ["Ga", 0.6667, 0.8333, 0.2258], ["Ga", 0.5, 0.0, 0.2258], ["Ga", 0.6667, 0.3333, 0.2258], ["Ga", 0.8333, 0.6667, 0.2258], ["Ga", 0.8333, 0.1667, 0.2258], ["N", 0.1667, 0.6667, 0.2397], ["N", 0.3333, 1.0, 0.2397], ["N", 0.1667, 0.1667, 0.2397], ["N", 0.3333, 0.5, 0.2397], ["N", 0.5, 0.8333, 0.2397], ["N", 0.5, 0.3333, 0.2397], ["N", 0.6667, 0.6667, 0.2397], ["N", 0.8333, 1.0, 0.2397], ["N", 0.6667, 0.1667, 0.2397], ["N", 0.8333, 0.5, 0.2397], ["N", 0.0, 0.8333, 0.2397], ["N", 1.0, 0.3333, 0.2397], ["H", 0.3333, 1.0, 0.2619], ["H", 0.1667, 0.1667, 0.2619], ["H", 0.3333, 0.5, 0.2619], ["H", 0.5, 0.8333, 0.2619], ["H", 0.6667, 0.6667, 0.2619], ["H", 0.6667, 0.1667, 0.2619], ["H", 0.8333, 0.5, 0.2619], ["H", 0.0, 0.8333, 0.2619], ["H", 1.0, 0.3333, 0.2619], ["O", 0.6515, 0.0817, 0.7903], ["Dy", 0.5025, 0.7158, 0.8678], ["O", 0.5069, 0.0151, 0.6489], ["Dy", 0.1706, 0.1649, 0.677], ["O", 0.4194, 0.2868, 0.8089], ["Dy", 0.2503, 0.9641, 0.7396], ["O", 0.2746, 0.9284, 0.8211], ["O", 0.5539, 0.2317, 0.7578], ["O", 0.6773, 0.3723, 0.9611], ["O", 0.5041, 0.5508, 0.8991], ["O", 0.6162, 0.5164, 0.7604], ["O", 0.1448, 0.3257, 0.6523], ["Dy", 0.6119, 0.2536, 0.8112], ["O", 0.4651, 0.5361, 0.8382], ["O", 0.3448, 0.1708, 0.6517], ["O", 0.4816, 0.493, 0.9609], ["Dy", 0.877, 0.8781, 0.8835], ["Dy", 0.5339, 0.1894, 0.6724], ["O", 0.0113, 0.6045, 0.8565], ["O", 0.8489, 0.657, 0.6459], ["O", 0.3366, 0.6804, 0.961], ["Si", 0.2963, 0.4493, 0.7254], ["O", 0.4461, 0.5852, 0.7163], ["O", 0.1643, 0.7711, 0.7089], ["O", 0.6901, 0.8908, 0.8914], ["Dy", 0.1584, 0.5508, 0.8769], ["O", 0.7398, 0.794, 0.8352], ["O", 0.0979, 0.7928, 0.7681], ["Dy", 0.4769, 0.3746, 0.8658], ["O", 0.7781, 0.2171, 0.905], ["O", 0.7486, 0.9551, 0.735], ["O", 0.2003, 0.1031, 0.768], ["O", 0.6901, 0.371, 0.6466], ["Si", 0.9279, 0.6994, 0.7651], ["Dy", 0.2903, 0.5023, 0.807], ["Si", 0.8252, 0.5102, 0.659], ["O", 0.5339, 0.005, 0.9602], ["O", 0.1602, 0.3496, 0.9584], ["Dy", 0.4661, 0.8722, 0.8019], ["O", 0.3004, 0.4442, 0.7608], ["Dy", 0.4977, 0.6541, 0.6703], ["Dy", 0.3451, 0.8516, 0.9346], ["O", 0.8379, 0.6795, 0.8996], ["O", 0.6794, 0.8098, 0.96], ["O", 0.1321, 0.282, 0.8164], ["O", 0.0005, 0.9804, 0.6532], ["Dy", 0.9941, 0.3386, 0.6796], ["O", 0.4192, 0.0452, 0.7074], ["Dy", 0.5905, 0.2064, 0.9305], ["Dy", 0.3542, 0.9827, 0.8662], ["Dy", 0.9137, 0.2132, 0.8086], ["O", 0.5425, 0.1708, 0.8528], ["O", 0.8543, 0.6652, 0.9601], ["Dy", 0.7229, 0.4118, 0.7326], ["O", 0.0984, 0.9851, 0.7104], ["O", 0.3366, 0.6765, 0.6501], ["O", 0.9978, 0.5011, 0.9129], ["Dy", 0.2003, 0.0998, 0.9164], ["O", 0.5403, 0.8652, 0.6985], ["O", 0.5278, 0.7136, 0.7874], ["O", 0.186, 0.8963, 0.9046], ["O", 0.8306, 0.1755, 0.6513], ["Dy", 0.8119, 0.4408, 0.8727], ["O", 0.9633, 0.4954, 0.6507], ["O", 0.3401, 0.6966, 0.9015], ["O", 0.818, 0.294, 0.8371], ["O", 0.6813, 0.8284, 0.6501], ["O", 0.8205, 0.5375, 0.6932], ["Dy", 0.4022, 0.3063, 0.7619], ["O", 0.844, 0.1609, 0.9608], ["Dy", 0.1, 0.7069, 0.8166], ["O", 0.163, 0.8146, 0.961], ["O", 0.7176, 0.2336, 0.7078], ["Dy", 0.6202, 0.7256, 0.7457], ["Dy", 0.6506, 0.5974, 0.8097], ["O", 0.0076, 0.9439, 0.8402], ["Dy", 0.6596, 0.5496, 0.9328], ["O", 0.8605, 0.7766, 0.7462], ["Dy", 0.7022, 0.9759, 0.9353], ["Dy", 0.6869, 0.0846, 0.8666], ["Dy", 0.9717, 0.0231, 0.7425], ["Dy", 0.1633, 0.6394, 0.7455], ["O", 0.8781, 0.6698, 0.7986], ["O", 0.9101, 0.005, 0.792], ["O", 0.3497, 0.1512, 0.9532], ["Dy", 0.5887, 0.0437, 0.7376], ["O", 0.8521, 0.0587, 0.8425], ["O", 0.299, 0.3097, 0.7151], ["O", 0.2884, 0.6533, 0.8382], ["O", 0.5004, 0.4898, 0.6496], ["O", 0.9757, 0.154, 0.7027], ["Si", 0.8727, 0.9406, 0.8246], ["Dy", 0.3401, 0.5224, 0.9323], ["Dy", 0.3449, 0.8461, 0.6774], ["O", 0.3774, 0.8618, 0.7569], ["O", 0.1779, 0.3851, 0.8982], ["Dy", 0.0134, 0.8048, 0.6797], ["O", 0.1384, 0.564, 0.7892], ["O", 0.9185, 0.5567, 0.751], ["Dy", 0.0068, 0.696, 0.9274], ["O", 0.9817, 0.0511, 0.9151], ["O", 0.6195, 0.376, 0.9012], ["O", 0.5103, 0.9045, 0.8477], ["O", 0.6754, 0.4546, 0.8386], ["Dy", 0.7578, 0.9999, 0.6809], ["O", 0.2923, 0.1574, 0.8724], ["Dy", 0.2005, 0.1142, 0.817], ["O", 0.1678, 0.4734, 0.7153], ["O", 0.4979, 0.0091, 0.9036], ["O", 0.1724, 0.8366, 0.6499], ["Dy", 0.991, 0.2884, 0.9255]]}, "structure_after_r2scan": {"lattice_angstrom": [[9.567, 5.524, 0.0], [-9.567, 5.524, 0.0], [0.0, 0.0, 46.007]], "sites_fractional": [["Ga", 0.9967, 0.5012, 0.6086], ["Ga", 0.1661, 0.8344, 0.6107], ["Ga", 0.9987, 0.9967, 0.6118], ["Ga", 0.1648, 0.3336, 0.6114], ["Ga", 0.3306, 0.6658, 0.6103], ["Ga", 0.3315, 0.1663, 0.6115], ["Ga", 0.4993, 0.4966, 0.6106], ["Ga", 0.67, 0.8362, 0.6114], ["Ga", 0.4995, 0.9986, 0.6108], ["Ga", 0.6651, 0.3343, 0.6062], ["Ga", 0.832, 0.6693, 0.6058], ["Ga", 0.8314, 0.1681, 0.6112], ["N", 0.1646, 0.6665, 0.5963], ["N", 0.3336, 0.0004, 0.5967], ["N", 0.1649, 0.1664, 0.5973], ["N", 0.331, 0.4988, 0.5966], ["N", 0.5007, 0.8334, 0.5968], ["N", 0.4964, 0.3305, 0.5953], ["N", 0.6641, 0.6684, 0.5956], ["N", 0.8351, 0.0026, 0.5971], ["N", 0.6648, 0.1656, 0.596], ["N", 0.8322, 0.5005, 0.5939], ["N", 0.0016, 0.835, 0.5952], ["N", 0.9985, 0.3348, 0.5966], ["Ga", 0.1668, 0.6671, 0.5537], ["Ga", 0.3337, 0.0005, 0.5541], ["Ga", 0.1664, 0.1666, 0.5545], ["Ga", 0.3327, 0.4996, 0.5541], ["Ga", 0.5005, 0.8335, 0.5541], ["Ga", 0.4984, 0.3328, 0.5533], ["Ga", 0.6653, 0.6671, 0.5534], ["Ga", 0.8338, 0.0002, 0.5543], ["Ga", 0.6664, 0.1656, 0.5535], ["Ga", 0.8337, 0.5001, 0.5521], ["Ga", 0.0013, 0.8348, 0.5532], ["Ga", 0.0, 0.3331, 0.5539], ["N", 0.0, 0.5, 0.5395], ["N", 0.1667, 0.8333, 0.5395], ["N", 0.0, 0.0, 0.5395], ["N", 0.1667, 0.3333, 0.5395], ["N", 0.3333, 0.6667, 0.5395], ["N", 0.3333, 0.1667, 0.5395], ["N", 0.5, 0.5, 0.5395], ["N", 0.6667, 0.8333, 0.5395], ["N", 0.5, 0.0, 0.5395], ["N", 0.6667, 0.3333, 0.5395], ["N", 0.8333, 0.6667, 0.5395], ["N", 0.8333, 0.1667, 0.5395], ["Ga", 0.0, 0.5, 0.497], ["Ga", 0.1667, 0.8333, 0.497], ["Ga", 0.0, 0.0, 0.497], ["Ga", 0.1667, 0.3333, 0.497], ["Ga", 0.3333, 0.6667, 0.497], ["Ga", 0.3333, 0.1667, 0.497], ["Ga", 0.5, 0.5, 0.497], ["Ga", 0.6667, 0.8333, 0.497], ["Ga", 0.5, 0.0, 0.497], ["Ga", 0.6667, 0.3333, 0.497], ["Ga", 0.8333, 0.6667, 0.497], ["Ga", 0.8333, 0.1667, 0.497], ["N", 0.1667, 0.6667, 0.483], ["N", 0.3333, 1.0, 0.483], ["N", 0.1667, 0.1667, 0.483], ["N", 0.3333, 0.5, 0.483], ["N", 0.5, 0.8333, 0.483], ["N", 0.5, 0.3333, 0.483], ["N", 0.6667, 0.6667, 0.483], ["N", 0.8333, 1.0, 0.483], ["N", 0.6667, 0.1667, 0.483], ["N", 0.8333, 0.5, 0.483], ["N", 0.0, 0.8333, 0.483], ["N", 1.0, 0.3333, 0.483], ["Ga", 0.1667, 0.6667, 0.4405], ["Ga", 0.3333, 1.0, 0.4405], ["Ga", 0.1667, 0.1667, 0.4405], ["Ga", 0.3333, 0.5, 0.4405], ["Ga", 0.5, 0.8333, 0.4405], ["Ga", 0.5, 0.3333, 0.4405], ["Ga", 0.6667, 0.6667, 0.4405], ["Ga", 0.8333, 1.0, 0.4405], ["Ga", 0.6667, 0.1667, 0.4405], ["Ga", 0.8333, 0.5, 0.4405], ["Ga", 0.0, 0.8333, 0.4405], ["Ga", 1.0, 0.3333, 0.4405], ["N", 0.0, 0.5, 0.4266], ["N", 0.1667, 0.8333, 0.4266], ["N", 0.0, 0.0, 0.4266], ["N", 0.1667, 0.3333, 0.4266], ["N", 0.3333, 0.6667, 0.4266], ["N", 0.3333, 0.1667, 0.4266], ["N", 0.5, 0.5, 0.4266], ["N", 0.6667, 0.8333, 0.4266], ["N", 0.5, 0.0, 0.4266], ["N", 0.6667, 0.3333, 0.4266], ["N", 0.8333, 0.6667, 0.4266], ["N", 0.8333, 0.1667, 0.4266], ["Ga", 0.0, 0.5, 0.384], ["Ga", 0.1667, 0.8333, 0.384], ["Ga", 0.0, 0.0, 0.384], ["Ga", 0.1667, 0.3333, 0.384], ["Ga", 0.3333, 0.6667, 0.384], ["Ga", 0.3333, 0.1667, 0.384], ["Ga", 0.5, 0.5, 0.384], ["Ga", 0.6667, 0.8333, 0.384], ["Ga", 0.5, 0.0, 0.384], ["Ga", 0.6667, 0.3333, 0.384], ["Ga", 0.8333, 0.6667, 0.384], ["Ga", 0.8333, 0.1667, 0.384], ["N", 0.1667, 0.6667, 0.3701], ["N", 0.3333, 1.0, 0.3701], ["N", 0.1667, 0.1667, 0.3701], ["N", 0.3333, 0.5, 0.3701], ["N", 0.5, 0.8333, 0.3701], ["N", 0.5, 0.3333, 0.3701], ["N", 0.6667, 0.6667, 0.3701], ["N", 0.8333, 1.0, 0.3701], ["N", 0.6667, 0.1667, 0.3701], ["N", 0.8333, 0.5, 0.3701], ["N", 0.0, 0.8333, 0.3701], ["N", 1.0, 0.3333, 0.3701], ["H", 0.3333, 1.0, 0.348], ["H", 0.1667, 0.1667, 0.348], ["H", 0.3333, 0.5, 0.348], ["H", 0.5, 0.8333, 0.348], ["H", 0.6667, 0.6667, 0.348], ["H", 0.6667, 0.1667, 0.348], ["H", 0.8333, 0.5, 0.348], ["H", 0.0, 0.8333, 0.348], ["H", 1.0, 0.3333, 0.348], ["Ga", 0.0018, 0.501, 0.0079], ["Ga", 0.1689, 0.8335, 0.9982], ["Ga", 0.9993, 0.0004, 0.0065], ["Ga", 0.1677, 0.3349, 0.9966], ["Ga", 0.337, 0.667, 0.0006], ["Ga", 0.3379, 0.1659, 0.9942], ["Ga", 0.4958, 0.496, 0.9996], ["Ga", 0.6654, 0.8242, 0.9985], ["Ga", 0.509, 0.0019, 0.9993], ["Ga", 0.6669, 0.3388, 0.9991], ["Ga", 0.8346, 0.667, 0.9981], ["Ga", 0.8345, 0.1697, 0.001], ["N", 0.169, 0.6691, 0.0145], ["N", 0.337, 0.0002, 0.0118], ["N", 0.1702, 0.1679, 0.0116], ["N", 0.33, 0.4974, 0.0141], ["N", 0.5045, 0.8339, 0.0141], ["N", 0.4956, 0.329, 0.0134], ["N", 0.6675, 0.661, 0.0139], ["N", 0.8314, 0.9984, 0.0142], ["N", 0.6689, 0.172, 0.014], ["N", 0.8355, 0.5028, 0.0145], ["N", 0.0023, 0.8337, 0.0134], ["N", 0.0043, 0.3345, 0.0145], ["Ga", 0.1692, 0.669, 0.0571], ["Ga", 0.3346, 0.0013, 0.0548], ["Ga", 0.1703, 0.1694, 0.0557], ["Ga", 0.3331, 0.4996, 0.056], ["Ga", 0.5011, 0.834, 0.0561], ["Ga", 0.4986, 0.3323, 0.0554], ["Ga", 0.6662, 0.6656, 0.0558], ["Ga", 0.8309, 0.9989, 0.0569], ["Ga", 0.666, 0.1675, 0.0561], ["Ga", 0.8312, 0.5, 0.057], ["Ga", 0.0002, 0.8314, 0.0565], ["Ga", 0.0013, 0.332, 0.0571], ["N", 0.0, 0.5, 0.0704], ["N", 0.1667, 0.8333, 0.0704], ["N", 0.0, 0.0, 0.0704], ["N", 0.1667, 0.3333, 0.0704], ["N", 0.3333, 0.6667, 0.0704], ["N", 0.3333, 0.1667, 0.0704], ["N", 0.5, 0.5, 0.0704], ["N", 0.6667, 0.8333, 0.0704], ["N", 0.5, 0.0, 0.0704], ["N", 0.6667, 0.3333, 0.0704], ["N", 0.8333, 0.6667, 0.0704], ["N", 0.8333, 0.1667, 0.0704], ["Ga", 0.0, 0.5, 0.1129], ["Ga", 0.1667, 0.8333, 0.1129], ["Ga", 0.0, 0.0, 0.1129], ["Ga", 0.1667, 0.3333, 0.1129], ["Ga", 0.3333, 0.6667, 0.1129], ["Ga", 0.3333, 0.1667, 0.1129], ["Ga", 0.5, 0.5, 0.1129], ["Ga", 0.6667, 0.8333, 0.1129], ["Ga", 0.5, 0.0, 0.1129], ["Ga", 0.6667, 0.3333, 0.1129], ["Ga", 0.8333, 0.6667, 0.1129], ["Ga", 0.8333, 0.1667, 0.1129], ["N", 0.1667, 0.6667, 0.1268], ["N", 0.3333, 1.0, 0.1268], ["N", 0.1667, 0.1667, 0.1268], ["N", 0.3333, 0.5, 0.1268], ["N", 0.5, 0.8333, 0.1268], ["N", 0.5, 0.3333, 0.1268], ["N", 0.6667, 0.6667, 0.1268], ["N", 0.8333, 1.0, 0.1268], ["N", 0.6667, 0.1667, 0.1268], ["N", 0.8333, 0.5, 0.1268], ["N", 0.0, 0.8333, 0.1268], ["N", 1.0, 0.3333, 0.1268], ["Ga", 0.1667, 0.6667, 0.1694], ["Ga", 0.3333, 1.0, 0.1694], ["Ga", 0.1667, 0.1667, 0.1694], ["Ga", 0.3333, 0.5, 0.1694], ["Ga", 0.5, 0.8333, 0.1694], ["Ga", 0.5, 0.3333, 0.1694], ["Ga", 0.6667, 0.6667, 0.1694], ["Ga", 0.8333, 1.0, 0.1694], ["Ga", 0.6667, 0.1667, 0.1694], ["Ga", 0.8333, 0.5, 0.1694], ["Ga", 0.0, 0.8333, 0.1694], ["Ga", 1.0, 0.3333, 0.1694], ["N", 0.0, 0.5, 0.1833], ["N", 0.1667, 0.8333, 0.1833], ["N", 0.0, 0.0, 0.1833], ["N", 0.1667, 0.3333, 0.1833], ["N", 0.3333, 0.6667, 0.1833], ["N", 0.3333, 0.1667, 0.1833], ["N", 0.5, 0.5, 0.1833], ["N", 0.6667, 0.8333, 0.1833], ["N", 0.5, 0.0, 0.1833], ["N", 0.6667, 0.3333, 0.1833], ["N", 0.8333, 0.6667, 0.1833], ["N", 0.8333, 0.1667, 0.1833], ["Ga", 0.0, 0.5, 0.2258], ["Ga", 0.1667, 0.8333, 0.2258], ["Ga", 0.0, 0.0, 0.2258], ["Ga", 0.1667, 0.3333, 0.2258], ["Ga", 0.3333, 0.6667, 0.2258], ["Ga", 0.3333, 0.1667, 0.2258], ["Ga", 0.5, 0.5, 0.2258], ["Ga", 0.6667, 0.8333, 0.2258], ["Ga", 0.5, 0.0, 0.2258], ["Ga", 0.6667, 0.3333, 0.2258], ["Ga", 0.8333, 0.6667, 0.2258], ["Ga", 0.8333, 0.1667, 0.2258], ["N", 0.1667, 0.6667, 0.2397], ["N", 0.3333, 1.0, 0.2397], ["N", 0.1667, 0.1667, 0.2397], ["N", 0.3333, 0.5, 0.2397], ["N", 0.5, 0.8333, 0.2397], ["N", 0.5, 0.3333, 0.2397], ["N", 0.6667, 0.6667, 0.2397], ["N", 0.8333, 1.0, 0.2397], ["N", 0.6667, 0.1667, 0.2397], ["N", 0.8333, 0.5, 0.2397], ["N", 0.0, 0.8333, 0.2397], ["N", 1.0, 0.3333, 0.2397], ["H", 0.3333, 1.0, 0.2619], ["H", 0.1667, 0.1667, 0.2619], ["H", 0.3333, 0.5, 0.2619], ["H", 0.5, 0.8333, 0.2619], ["H", 0.6667, 0.6667, 0.2619], ["H", 0.6667, 0.1667, 0.2619], ["H", 0.8333, 0.5, 0.2619], ["H", 0.0, 0.8333, 0.2619], ["H", 1.0, 0.3333, 0.2619], ["O", 0.607, 0.086, 0.791], ["Dy", 0.5078, 0.7337, 0.8694], ["O", 0.505, 0.0066, 0.6517], ["Dy", 0.1547, 0.1554, 0.6772], ["O", 0.3903, 0.2945, 0.8081], ["Dy", 0.2234, 0.9575, 0.7402], ["O", 0.2472, 0.9281, 0.821], ["O", 0.526, 0.2354, 0.7564], ["O", 0.6674, 0.3731, 0.9607], ["O", 0.4942, 0.5539, 0.8996], ["O", 0.5916, 0.5204, 0.7604], ["O", 0.1389, 0.3197, 0.6516], ["Dy", 0.5868, 0.267, 0.8107], ["O", 0.4457, 0.5519, 0.8389], ["O", 0.3346, 0.1685, 0.6518], ["O", 0.4741, 0.4931, 0.9606], ["Dy", 0.891, 0.8934, 0.8852], ["Dy", 0.5173, 0.1807, 0.6735], ["O", 0.0135, 0.64, 0.8597], ["O", 0.8389, 0.6509, 0.6457], ["O", 0.3342, 0.6749, 0.9615], ["Si", 0.2742, 0.4499, 0.7245], ["O", 0.4292, 0.5742, 0.7152], ["O", 0.1411, 0.7621, 0.7097], ["O", 0.6895, 0.8965, 0.8918], ["Dy", 0.1492, 0.5552, 0.8753], ["O", 0.7183, 0.8192, 0.8313], ["O", 0.0682, 0.7863, 0.7683], ["Dy", 0.4575, 0.3862, 0.8659], ["O", 0.7475, 0.1926, 0.9082], ["O", 0.7268, 0.9729, 0.7373], ["O", 0.1762, 0.1054, 0.7668], ["O", 0.6805, 0.3625, 0.6472], ["Si", 0.897, 0.6999, 0.7665], ["Dy", 0.2778, 0.5162, 0.8058], ["Si", 0.8162, 0.5038, 0.6587], ["O", 0.5364, 0.0074, 0.9591], ["O", 0.1566, 0.3345, 0.9567], ["Dy", 0.4322, 0.8785, 0.8053], ["O", 0.2733, 0.4495, 0.76], ["Dy", 0.4955, 0.6561, 0.6707], ["Dy", 0.3507, 0.8489, 0.9358], ["O", 0.8195, 0.6751, 0.8977], ["O", 0.6814, 0.8151, 0.9598], ["O", 0.1233, 0.3043, 0.8203], ["O", 0.0046, 0.9746, 0.6514], ["Dy", 0.991, 0.3388, 0.6779], ["O", 0.3947, 0.0329, 0.708], ["Dy", 0.5679, 0.204, 0.9299], ["Dy", 0.3114, 0.0005, 0.8668], ["Dy", 0.9205, 0.2679, 0.8086], ["O", 0.5068, 0.1714, 0.8504], ["O", 0.8522, 0.6686, 0.9589], ["Dy", 0.6936, 0.4177, 0.7316], ["O", 0.0728, 0.9762, 0.7106], ["O", 0.3328, 0.6742, 0.6504], ["O", 0.9871, 0.5069, 0.9108], ["Dy", 0.1797, 0.1378, 0.9193], ["O", 0.5185, 0.8431, 0.7025], ["O", 0.4951, 0.7164, 0.7866], ["O", 0.1026, 0.921, 0.903], ["O", 0.8224, 0.1781, 0.6509], ["Dy", 0.7995, 0.479, 0.8705], ["O", 0.9557, 0.4924, 0.6499], ["O", 0.3271, 0.6957, 0.9008], ["O", 0.7973, 0.3191, 0.8377], ["O", 0.6762, 0.8418, 0.6519], ["O", 0.8144, 0.5314, 0.6929], ["Dy", 0.3788, 0.3118, 0.7613], ["O", 0.849, 0.1802, 0.9624], ["Dy", 0.0806, 0.7059, 0.8165], ["O", 0.1643, 0.8132, 0.9588], ["O", 0.6869, 0.2226, 0.7088], ["Dy", 0.5876, 0.7397, 0.7446], ["Dy", 0.629, 0.6157, 0.8084], ["O", 0.9837, 0.9714, 0.8414], ["Dy", 0.652, 0.5496, 0.9326], ["O", 0.8308, 0.7834, 0.7491], ["Dy", 0.728, 0.9935, 0.9349], ["Dy", 0.6604, 0.1006, 0.8655], ["Dy", 0.9494, 0.0272, 0.7426], ["Dy", 0.1276, 0.628, 0.7469], ["O", 0.8541, 0.6719, 0.8004], ["O", 0.9142, 0.0454, 0.7929], ["O", 0.3359, 0.1542, 0.9539], ["Dy", 0.5638, 0.0505, 0.7416], ["O", 0.8273, 0.0909, 0.8405], ["O", 0.2673, 0.304, 0.7155], ["O", 0.2551, 0.6656, 0.8326], ["O", 0.5034, 0.4951, 0.6495], ["O", 0.9533, 0.148, 0.7014], ["Si", 0.8513, 0.9725, 0.8248], ["Dy", 0.3304, 0.5201, 0.9317], ["Dy", 0.3281, 0.8329, 0.6803], ["O", 0.3378, 0.845, 0.7588], ["O", 0.1642, 0.3868, 0.8982], ["Dy", 0.0021, 0.801, 0.6788], ["O", 0.0696, 0.5127, 0.79], ["O", 0.8832, 0.5562, 0.7517], ["Dy", 0.0004, 0.7089, 0.9248], ["O", 0.955, 0.0723, 0.9171], ["O", 0.6089, 0.3788, 0.9001], ["O", 0.4892, 0.9063, 0.8506], ["O", 0.6496, 0.4688, 0.838], ["Dy", 0.726, 0.0115, 0.6833], ["O", 0.2759, 0.1786, 0.876], ["Dy", 0.1657, 0.1271, 0.8143], ["O", 0.1503, 0.4798, 0.7138], ["O", 0.4415, 0.0143, 0.903], ["O", 0.1681, 0.8304, 0.6505], ["Dy", 0.9735, 0.3013, 0.9251]]}, "definitions": "The barrier for holes is the channel's valence edge less the insulator's, and that for electrons is the insulator's conduction edge less the channel's. By our own rule, the glass's valence edge passes over one filled level for every 20 anions, which in oxides usually puts it 0.2 to 0.7 eV under the highest, and with nitrogen can put it further. Its conduction edge passes over up to as many empty levels that are spread over fewer than ten atoms.", "run_times": ["r²SCAN and HSE06 on the channel's crystal in our DFT code (4 atoms): 11 s on 16 vCPUs (Intel Xeon).", "melt, quench and vibrations of the glass with PET-MAD, 6 runs (102 atoms): 1,871 to 2,344 s each on 4 vCPUs (AMD EPYC, Intel Xeon).", "r²SCAN relaxation of the glass in our DFT code, 6 runs (102 atoms): 235 to 372 s each on 16 vCPUs (AMD EPYC, Intel Xeon).", "levels of the glass in our DFT code, once with HSE06 and twice with dielectric-dependent PBE0, 6 runs (102 atoms): 291 to 630 s each on 16 vCPUs (AMD EPYC, Intel Xeon).", "melt and quench of the insulator on the channel with PET-MAD, 10 runs (279 atoms): 554 to 1,797 s each on 16 vCPUs (AMD EPYC, Intel Xeon).", "r²SCAN relaxation of the stack in our DFT code, 10 runs (369 atoms): 335 to 1,043 s each on 16 vCPUs (Intel Xeon)."]}